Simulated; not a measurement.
{"formula": "MnCu5Au2", "space_group": "I4/mmm", "property": "altermagnetism and spin splitting", "method": {"name": "r²SCAN", "program": "dft", "known_error": "Its classing of a given order agreed with a second analysis for all 137 antiferromagnets in our tests, so it is as sure as the calculated order and structure."}, "notes": ["The values leave out spin–orbit coupling.", "The remaining notes are on the crystal's structure and ground state.", "r²SCAN can give a metal moments that are too large, or that the real one lacks, and can choose the wrong order."], "structure": {"cell": {"a": 4.372, "c": 11.273}, "sites": [["Mn", "2a", 0, 0, 0], ["Cu", "2b", 0, 0, 0.5], ["Cu", "8g", 0, 0.5, 0.1155], ["Au", "4e", 0, 0, 0.2501]], "relaxed_in": "r²SCAN", "starting_structure": "a calculated one from the Alexandria database"}, "values": {"is_altermagnet": false, "largest_spin_moment_within_a_sphere_μB": 3.91}, "ground_state": {"method": "r²SCAN", "program": "dft", "energy_above_hull_meV_per_atom": 88, "magnetic_order": "antiferromagnetic"}, "notes_on_the_results": {"notes": ["In the calculated order, spins are parallel out to 6.18 Å, and opposed in all of the Mn–Mn pairs at 6.43 Å and in none at 8.74 Å. The real crystal's pattern can be another.", "It isn't an altermagnet, since a translation takes one spin's atoms to the other's, which makes the two spins' bands the same at every k-point. None of the orders that were searched is one."]}}